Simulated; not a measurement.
{"formula": "CaSc2Au4Al", "space_group": "R-3m", "property": "plasma frequency and Fermi velocity", "method": {"name": "r²SCAN", "program": "The DFT code and BoltzTraP2 26.3.1", "known_error": "In our tests on 28 metals, its plasma frequencies missed the measured ones by 13% in the median and were mostly too high, most of all in the magnets Fe and FeSn, at 1.7 and 2.6 times the measured."}, "notes": ["BoltzTraP2 interpolated the bands from 1008 irreducible k-points. The sums over the Fermi surface are at 300 K, without spin–orbit coupling. The plasma frequency is Drude's, unscreened. All electrons are taken to have one mean free path λ, which isn't calculated. Correlations that make electrons heavier are left out."], "values": {"plasma_frequency_eV": 3.41, "rms_fermi_velocity_1e5_m_per_s": 4.77, "resistivity_times_mean_free_path_1e-16_ohm_m2": 22.2, "lowest_plasma_frequency_eV": 3.31, "highest_plasma_frequency_eV": 3.6, "resistivity_times_mean_free_path_along_best_axis_1e-16_ohm_m2": 21.2, "resistivity_times_mean_free_path_along_worst_axis_1e-16_ohm_m2": 22.8}, "structure": {"cell": {"a": 4.678, "c": 24.953}, "sites": [["Ca", "3a", 0, 0, 0], ["Sc", "6c", 0, 0, 0.2434], ["Au", "6c", 0, 0, 0.1273], ["Au", "6c", 0, 0, 0.3945], ["Al", "3b", 0, 0, 0.5]], "relaxed_in": "r²SCAN", "starting_structure": "a calculated one from the Alexandria database"}, "ground_state": {"method": "r²SCAN", "program": "dft", "energy_above_hull_meV_per_atom": 89, "magnetic_order": "none"}, "notes_on_the_results": {"notes": ["The plasma frequency is 3.31 eV in the ab plane and 3.60 along c, with a root mean square of 3.41. On their own k-mesh, these sums have 0.39 states per eV and atom at the Fermi level.", "The resistivity times λ is 22.8 × 10⁻¹⁶ Ω m² in the ab plane and 21.2 along c, with a harmonic mean of 22.2."]}, "run_times": {"this_property": ["r²SCAN single point with band energies (8 atoms, 338 k-points, bands at 58 k-points): 20 s on 4 vCPUs (Intel Xeon).", "r²SCAN single point with band energies, 6 runs (8 atoms, 338 k-points): from 16 s (bands at 144 k-points) to 41 s (bands at 320 k-points) on 16 vCPUs, summing to 2.4 min.", "BoltzTraP2, band interpolation and Boltzmann transport, 4 runs (8 atoms, 5 bands): from 4 s (58 irreducible k-points) to 7 s (1,008 irreducible k-points) on 4 vCPUs (AMD EPYC), summing to 20 s.", "Together these used 40 vCPU-minutes."]}}